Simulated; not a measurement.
{"formula": "Rb3U3Ge2O13", "space_group": "P-62c", "property": "effective masses", "method": {"name": "r²SCAN+U without spin–orbit coupling or phonons, as the bare bands' conductivity masses, averaged over each edge's carriers at 300 K", "program": "The DFT code and BoltzTraP2 26.3.1"}, "notes": ["A carrier's mass is the harmonic mean over directions.", "The distance to the next band is the least at one k-point, among the states within 0.1 eV of the edge.", "The masses are averaged over magnetic domains.", "The moments are held in their order, which a real crystal may have lost at 300 K. Another order, even of nearly the same energy, can halve or double a heavy mass.", "Values are capped at 50 mₑ. A heavier mass is only rough, and the interpolation's noise can make it far too light.", "These masses can depend strongly on the U, and with the same U two codes differed by a quarter in one of our tests. Real carriers in such a crystal may hop as small polarons, which are left out.", "In reality an actinide's 5f bands are much changed by spin–orbit coupling and by correlation, which are left out, so the figures for any edge that is made of them are only a rough guide.", "The remaining notes are on the crystal's structure and ground state.", "The ground state's moments on uranium are the spins alone, without the orbital moments that spin–orbit coupling brings. The real moments on uranium, and their order, may be quite different, or they may vanish.", "In our tests on UO₂, CeO₂ and CeF₃, the gap in r²SCAN+U was about 1 to 3 eV too narrow (against the measured gaps in Chen and Kaltsoyannis, J. Phys. Chem. C 126, 11426, 2022; Lukens et al., Chemical Science, 2023; and Itoh et al., Journal of Luminescence, 2009).", "With spin–orbit coupling a gap in r²SCAN+U is usually too narrow, so it needn't be nearer the real one than the gap without.", "r²SCAN+U can choose the wrong magnetic order, or give one to a crystal that really has none."], "caution": "Some of these results are doubtful; see the notes after them.", "values": {"electron_mass_mₑ": 7.7, "electron_masses_by_direction_mₑ": {"in the ab plane": 8.5, "along c": 6.5}, "electron_density_of_states_mass_mₑ": 7.3, "effective_density_of_conduction_states_at_300_K_per_cm3": 5e+20, "conduction_bottom_at": "Γ", "distance_to_the_next_conduction_band_of_its_spin_eV": 0.0, "hole_mass_mₑ": "over 50", "hole_masses_by_direction_mₑ": {"in the ab plane": "over 50", "along c": "over 50"}, "hole_density_of_states_mass_mₑ": 32, "effective_density_of_valence_states_at_300_K_per_cm3": 4.5e+21, "valence_top_at": "L", "distance_to_the_next_valence_band_of_its_spin_eV": 0.02}, "structure": {"cell": {"a": 9.844, "c": 8.46}, "sites": [["Rb", "6h", 0.4159, 0.028, 0.25], ["U", "6g", 0.7615, 0, 0], ["Ge", "4f", "1/3", "2/3", 0.043], ["O", "2c", "1/3", "2/3", 0.25], ["O", "6g", 0.1852, 0, 0], ["O", "6h", 0.0127, 0.7596, 0.25], ["O", "12i", 0.1776, 0.6875, 0.5222]], "relaxed_in": "r²SCAN+U (U = 1 eV on uranium)", "starting_structure": "a measured one from the Crystallography Open Database"}, "ground_state": {"method": "r²SCAN+U", "program": "dft", "energy_above_hull_meV_per_atom": 0, "magnetic_order": "antiferromagnetic"}, "notes_on_the_results": {"notes": ["The valence band comes within 0.02 eV of its top at Γ too.", "Holes, whose edge lies at L: 6200 mₑ in the ab plane and 5000 along c, with a harmonic mean of 5700. Their band comes within 0.02 eV of that edge at Γ, where the gap counts as direct. Their density-of-states mass, with all bands and valleys, is 31.7 mₑ. At the edge's own wavevector, the next band of its spin lies 0.02 eV lower. Among the states within 0.1 eV of the edge, that vertical distance is no smaller.", "The remaining notes are on the crystal's structure and ground state.", "The ground state's band edges weren't searched for again with spin–orbit coupling, so its gap with that may be too wide."], "on_the_method": {"known_error": "We have no test on magnets or on bands as narrow as its electrons' and holes', whose masses depend strongly on the functional and the U, and whose real carriers often hop as small polarons."}}, "run_times": {"this_property": ["r²SCAN+U single point with band energies, 7 runs (42 atoms, 80 k-points, spin-polarised): from 7.0 min (bands at 39 k-points) to 15 min (bands at 160 k-points) on 16 vCPUs (AMD EPYC), summing to 89 min.", "BoltzTraP2, band interpolation and Boltzmann transport (42 atoms, 36 bands, 279 irreducible k-points): 7 s on 4 vCPUs (AMD EPYC).", "Together these used 24 vCPU-hours."]}}